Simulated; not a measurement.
{"material": "amorphous Ti₀.₈Hf₀.₂O₂ on monolayer MoS₂", "family": "amorphous insulators on monolayer channels", "design": {"channel": "MoS2", "host": "Ti", "guest": "Hf", "share": 0.2, "nitrogen": 0}, "what": "band alignment of amorphous Ti₀.₈Hf₀.₂O₂ and monolayer MoS₂, as the mean of 15 stacks", "method": "A stack is periodic, with one perfect trigonal prismatic sheet of 12 formula units between the two faces of a film of the insulator. The film was melted and quenched alone by the learned potential PET-MAD, with every mass set to 25 u, and four hydrogens on each face, which extra anions balance (two H₂O in an oxide). Restraints kept it within 21 Å, the anions apart, and each hydrogen on an anion near its face. That potential, with D3's dispersion, laid the sheet on the film and set the stack's height. Then r²SCAN+rVV10 relaxed its atoms for up to about eight steps at Γ, and r²SCAN at one other k-point lined up the sheet and the film's middle by the potentials at their atoms. The insulator's edges are medians over 6 cells of the glass alone, which PET-MAD quenched and r²SCAN relaxed. They are from PBE0 with 1/ε∞ of exact exchange, in one snapshot of PET-MAD's zero-point and 300 K vibrations. The sheet is cut from the 2H crystal, as r²SCAN+rVV10 relaxes that. Its edges are the free sheet's in HSE06, each moved as spin–orbit coupling moves r²SCAN's. The code is our DFT code, but for the crystal, the spin–orbit shifts and the glass's ε∞, which are VASP's. VASP is version 6.6.1, in our patched build r9 for the channel, and our patched build r10 for the permittivity. Stacks and cells of the glass are tested by their structures, with limits of our own, and those that fail are left out of the means. A stack fails if its film flew apart in the melt, if its film is polarised, if it holds a molecule of N₂, or if it partly crystallised. A cell of the glass fails for either of the last two reasons, and also counts as partly crystallised if neighbouring cations' bond-order vectors q₆ overlap by over 0.5 on average. One with a bond between two anions is also run in r²SCAN on 2×2×2 k-points, and fails unless it has a gap of at least 0.5 eV there. Any that fail several tests are counted under only one. The method's own check against measurements was made without these tests. A film counts as polarised if its ions' formal charges, such as −2 for O, add up to a dipole of over 15 e Å, or if its potential varies by over 1 eV with depth. That potential is r²SCAN's at the atoms, less the bulk glass's, averaged over each of six layers 3 Å deep, and without the part that the two surfaces share in the median of this design's films. In 1 of the 6 cells of the glass that count, the relaxation stopped with a force of over 0.1 eV/Å left. The largest is 0.21 eV/Å. In 3 of the 6 cells of the glass that count, the conduction edge passes over a different number of empty levels in the snapshot than at rest, so its shift with the vibrations is partly a change of level. PET-MAD gives forces in two ways, as the gradient of its energy and by a quicker direct prediction, which needn't agree with it. The glass alone was quenched with the gradient. The stacks, and the glasses in the method's own check against measurements, were quenched with the direct forces. The optical permittivity is from r²SCAN in VASP.", "check_against_measurements": {"summary": "This method failed its check, against 20 barriers for holes by photoemission on MoS₂ and WS₂ of one or more layers. A change of insulator was 1.31 eV off (root mean square), where 0.5 was allowed and predicting no change gives 1.28. The values were 1.0 eV off, and the worst, one each of TiO₂ and ZnO, 2.5 eV. Three changes of channel on silica were 0.95 eV off, against 0.57. Six conduction edges by internal photoemission were from 0.4 eV too low to 1.4 eV too high. These figures are from before hydrogen was tethered to the anions in the melt. The channel's gap, which the barrier for electrons subtracts, is unchecked, as are the density, the permittivity and the bonds.", "properties": {}}, "caveats": ["A stack has a gap if r²SCAN gives it over 0.3 eV at its one k-point. The others are averaged in, and the mean is unsound if they are the majority.", "By our own rule, a cell is partly crystallised if its cations' strongest Bragg peak is over half a perfect crystal's. Glassy ones have 0.15 to 0.4 of it, and some lie between.", "The hybrid's gaps of these glasses can miss those of real films by about 2 eV either way. Silica's is 9.9 eV against a measured 8.9 (Afanas'ev and Stesmans, 2000).", "The quick quench leaves defects in some films, such as molecules of water, or silicon with under four anions."], "caution": "Some of these results are doubtful; see the notes after them.", "against_photoemission": "This very pair wasn't compared. In the check's TiO₂ on monolayer MoS₂, the barrier for holes is within 0.1 eV of one group's measured value. In the check's TiO₂ on multilayer MoS₂, the barrier for holes is 2.49 eV above one group's measured value. Those two groups' measurements conflict by about 2.5 eV, once the calculated change with thickness is allowed for. This design may miss by another amount.", "percent_of_stacks_with_a_gap": 100.0, "channel_gap_ev": 2.088, "values": {"electron_barrier_ev": 0.582, "hole_barrier_ev": 1.991, "insulator_gap_ev": 4.662, "density_g_cm3": 4.379, "optical_permittivity": 4.513}, "standard_errors_of_sampling": {"electron_barrier_ev": 0.123, "hole_barrier_ev": 0.094, "insulator_gap_ev": 0.094, "density_g_cm3": 0.073, "optical_permittivity": 0.073}, "standard_deviation_between_stacks_ev": 0.34, "with_the_glass_edges_from": {"r2scan": {"electron_barrier_ev": -0.052, "hole_barrier_ev": 1.341}, "hse06": {"electron_barrier_ev": 0.451, "hole_barrier_ev": 1.99}, "dielectric_dependent_pbe0_at_rest": {"electron_barrier_ev": 0.74, "hole_barrier_ev": 2.22}}, "tests_of_the_structures": {"stacks": {"calculated": 16, "passed": 15, "polarised": 1}, "cells_of_the_glass": {"calculated": 6, "passed": 6}}, "estimate_for_four_sheets": {"how": "No such stack was calculated. Four free sheets' edges are placed by the potentials at their outermost sheet's atoms, in the monolayer's line-up. They are from a 6×6 k-mesh, which can widen the gap by about 0.1 eV.", "electron_barrier_ev": 0.59, "hole_barrier_ev": 2.531, "channel_gap_ev": 1.541}, "definitions": "The barrier for holes is the channel's valence edge less the insulator's, and that for electrons is the insulator's conduction edge less the channel's. By our own rule, the glass's valence edge passes over one filled level for every 20 anions, which in oxides usually puts it 0.2 to 0.7 eV under the highest, and with nitrogen can put it further. Its conduction edge passes over up to as many empty levels that are spread over fewer than ten atoms.", "notes_on_the_results": {"caveats": ["The barriers rest on the dipoles of the film's faces, which the potential and the assumed amount of hydrogen set, and the standard errors leave that out. The potential feels no long-range field, and nothing keeps a film unpolarised. So a stack's barriers are for the film's middle, between faces whose own can differ by up to 1 eV in the stacks that count. An insulator that is grown on a sheet may meet it quite differently, and its screening of the sheet's gap isn't included."]}, "run_times": ["r²SCAN and HSE06 on the channel in our DFT code, 2 runs (3 to 12 atoms): 8 to 30 s each on 16 vCPUs (AMD EPYC, Intel Xeon).", "melt and quench of the film with PET-MAD, 16 runs (132 atoms): 1,575 to 3,360 s each on 4 vCPUs (AMD EPYC).", "relaxation of the sheet on the film with PET-MAD and D3, 16 runs (168 atoms): 433 to 799 s each on 4 vCPUs (AMD EPYC).", "r²SCAN+rVV10 relaxation of the stack in our DFT code, 16 runs (168 atoms): 80 to 182 s each on 16 vCPUs (AMD EPYC, Intel Xeon).", "melt, quench and vibrations of the glass with PET-MAD, on its energy's gradient, 6 runs (105 atoms): 3,963 to 4,126 s each on 4 vCPUs (AMD EPYC).", "r²SCAN relaxation of the glass in our DFT code, 6 runs (105 atoms): 159 to 551 s each on 16 vCPUs (AMD EPYC, Intel Xeon).", "levels of the glass in our DFT code, once with HSE06 and twice with dielectric-dependent PBE0, 6 runs (105 atoms): 315 to 553 s each on 16 vCPUs (AMD EPYC, Intel Xeon)."]}